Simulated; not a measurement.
{"formula": "Ca3Hf2TaN6", "space_group": "C2/m", "property": "orbital make-up of the electronic states", "method": {"name": "r²SCAN, with Löwdin's projections of the states", "program": "our DFT code", "known_error": "In our tests on 61 crystals, our DFT code and VASP agreed within 0.05 eV on a centre and 1 point on a share nine times in ten, but another choice of orbitals often changes a share by 10 to 60% of itself, and typically moves a centre by 0.1 eV, or by 0.3 for an early metal's d and 0.7 for a metal's p."}, "notes": ["Our DFT code projects the states on free atoms' orbitals, made orthogonal by Löwdin's method, and our own script averages over energy, so counts and shares are approximate.", "A shell's centre is the mean energy of the middle 80% of its filled states, over all its element's atoms, and its marks are the means around their 10% and 90% points. Its count includes its share of the bonds, so a formally empty shell has one too.", "What a shell has below the lowest energy that is counted, as in the 2s bands of N, O and F, is left out, so its count can be short.", "Energies are from the Fermi level, and states are counted down to −12 eV. A shell may have gaps between its marks, so its centre is a mean and needn't be a level. Weight in a distant band can pull a mark far out, and the centre too.", "Densities of states are of both spins, and are converged to about 5%, except beside narrow peaks and in dips. Those at the Fermi level are averaged over about 0.1 eV, so beside a steep edge they take in its tail.", "The rest of the states lies in shells that aren't named, such as most elements' outer s, or in no orbital, as between the atoms. Most metals' empty p shells aren't projected on, so their neighbours' counts and shares take in part of that weight.", "The empty d shell of Ca is projected on for the shares, and not for the counts.", "The d shell of Ca is wide enough to take in part of the neighbours' states, so its weight at the Fermi level can be too high.", "These states are calculated without spin–orbit coupling, which would split Hf 5d and Ta 5d."], "values": {"filled_shells": {"Hf 5d": {"electrons_per_atom": 2.1, "centre_eV": -4.64, "lower_mark_eV": -6.2, "upper_mark_eV": -2.5}, "Ta 5d": {"electrons_per_atom": 2.8, "centre_eV": -4.99, "lower_mark_eV": -6.4, "upper_mark_eV": -1.6}, "N 2p": {"electrons_per_atom": 4.4, "centre_eV": -4.22, "lower_mark_eV": -6.0, "upper_mark_eV": -2.7}}, "states_at_the_fermi_level_per_eV_per_atom": 0.15, "mean_states_per_eV_per_atom_in_ranges_from_the_fermi_level": {"−1.5 to 0 eV": 0.056, "−0.3 to 0 eV": 0.12, "0 to 0.3 eV": 0.18, "0 to 1.5 eV": 0.27}, "shares_at_the_fermi_level_percent": {"Ta 5d": 30, "Ca 3d": 25, "Hf 5d": 21, "N 2p": 19, "the rest": 4}, "states_at_the_fermi_level_per_eV_per_atom_of_its_element": {"Ca 3d": 0.14, "Hf 5d": 0.19, "Ta 5d": 0.53, "N 2p": 0.055}}, "structure": {"cell": {"a": 14.521, "b": 3.238, "c": 6.705, "beta": 106.02}, "sites": [["Ca", "2a", 0, 0, 0], ["Ca", "4i", 0.3336, 0, 0.6664], ["Hf", "4i", 0.3337, 0, 0.166], ["Ta", "2c", 0, 0, 0.5], ["N", "4i", 0.154, 0, 0.5977], ["N", "4i", 0.1744, 0, 0.0635], ["N", "4i", 0.494, 0, 0.2778]], "relaxed_in": "r²SCAN", "starting_structure": "a calculated one from the Alexandria database"}, "ground_state": {"method": "r²SCAN", "program": "our DFT code", "energy_above_hull_meV_per_atom": 0, "magnetic_order": "none"}, "notes_on_the_results": {"notes": ["Within 1.5 eV of the Fermi level the density of states, per eV and atom and averaged over about 0.1 eV, is highest (0.38) at the upper end of that range. Unaveraged, it is under 0.002, as in a gap or a very light band, from about −1.78 to −1.13 eV.", "The remaining notes are on the crystal's structure and ground state.", "The ground state's Fermi level lies about 1.2 eV above a gap of about 0.6 eV, with 1 electron between them for every 12 atoms."]}, "run_times": {"this_property": ["Our DFT code, r²SCAN single point with density of states, 2 runs (12 atoms, 726 k-points, 4,410-point k-mesh for the density of states): 74 to 78 s each on 16 vCPUs (AMD EPYC).", "Of these, the runs added for the analysis of the shells (methods run: r²SCAN) used 20 vCPU-minutes.", "Of these, the runs added for the analysis of the Fermi level (methods run: r²SCAN) used 21 vCPU-minutes.", "A calculation may also rest on runs that weren't added for it."]}}